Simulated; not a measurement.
{"formula": "Al4CON2", "space_group": "I-42m", "property": "piezoelectric response", "method": {"name": "r²SCAN, from the Berry phases and stresses of strained cells, the Born charges and the vibrations at Γ, at 0 K", "program": "dft", "known_error": "In our tests of r²SCAN on three crystals like wurtzite, d₃₃ was 2 to 20% from the measured one, and a soft crystal's coefficients, or those whose electrons' and atoms' parts largely cancel, can be much further off."}, "notes": ["The coefficients are the independent ones of one domain, in Voigt's notation, with x along a and y in the plane of a and b. e is for a held strain, and d for a free crystal.", "The remaining notes are on the crystal's structure and ground state.", "The gap in r²SCAN is typically 20 to 30% too narrow, by our tests."], "structure": {"cell": {"a": 4.391, "c": 8.96}, "sites": [["Al", "8i", 0.2441, 0.2441, 0.1277], ["C", "2a", 0, 0, 0], ["O", "2b", 0, 0, 0.5], ["N", "4d", 0, 0.5, 0.25]], "relaxed_in": "r²SCAN", "starting_structure": "a calculated one from the Alexandria database"}, "values": {"largest_longitudinal_e_C_per_m2": 0.4, "largest_longitudinal_d_pC_per_N": 1.2, "largest_shear_d_pC_per_N": 2.2, "size_of_hydrostatic_d_pC_per_N": 0.0, "largest_longitudinal_g_mV_m_per_N": 14.8, "largest_thickness_coupling_k2_percent": 0.5, "largest_shear_thickness_coupling_k2_percent": 0.9, "largest_clamped_film_e31f_C_per_m2": 0.35, "largest_harvesting_figure_GPa": 1.5, "e_C_per_m2": {"e14": -0.35, "e36": -0.33}, "d_pC_per_N": {"d14": -2.2, "d36": -1.9}, "elastic_constants_GPa": {"C11": 258, "C12": 157, "C13": 142, "C33": 294, "C44": 162, "C66": 172}}, "ground_state": {"method": "r²SCAN", "program": "dft", "energy_above_hull_meV_per_atom": 72, "magnetic_order": "none"}, "notes_on_the_results": {"notes": ["The longitudinal e is largest in size along (x, y, z) = (0.58, 0.58, 0.58), at −0.40 C/m². Of that, +0.72 comes from the electrons with the atoms held, and −1.12 from the atoms' shifts.", "A plate's most nearly longitudinal thickness vibration has a coupling k² of up to 0.5%, with the plate's normal along (x, y, z) = (0.58, 0.58, 0.58). Along it, the static permittivity with the cell held is 9.2, and the stiffness against stretching is 408 GPa. A shear thickness vibration's k² is up to 0.9%, with the normal along the lattice's [110]. Its motion is along (x, y, z) = (0.00, 0.00, 1.00), with an e of 0.35 C/m² in size and a stiffness at zero field of 162 GPa. The static permittivity along that normal is 9.2.", "In a film that its substrate holds in the plane, the transverse coefficient e₃₁,f, which is the charge on its faces for a stretch in the plane, is up to 0.35 C/m² in size, with the film's normal along a. With that normal, e₃₁,f is −0.35 C/m² for a stretch along (x, y, z) = (0.00, 0.71, 0.71), against +0.35 for one across that. Of the −0.35, +0.63 comes from the electrons with the atoms held, and −0.98 from the atoms' shifts, to which the vibration at 647 cm⁻¹ (74% N and 26% Al, by kinetic energy) gives −0.64. The harvesting figure e₃₁,f²/ε is up to 1.5 GPa, with the normal along a, where the film's relative permittivity is 9.2.", "In size, the largest longitudinal d is 1.2 pC/N, along (x, y, z) = (0.58, 0.58, 0.58). The largest voltage coefficient g of a plate with electrodes on its faces, which is d over the free crystal's permittivity, both along its normal, is 14.8 mV m/N, along (x, y, z) = (0.58, 0.58, 0.58). The largest shear coefficient of any cut is 2.2 pC/N in size, with the field along a, and the shear in the plane normal to the field. The crystal isn't polar, so an equal pressure on all sides gives no polarisation."]}, "run_times": {"this_property": ["r²SCAN DFPT Γ-point phonons, permittivity and Born charges with their ground state (8 atoms, 128 k-points, further k-points of its own for the field's response): 17 s on 4 vCPUs (AMD EPYC).", "r²SCAN single point with Berry-phase polarisation, 5 runs (8 atoms, 6×6×6 k-mesh): 10 to 16 s each on 4 vCPUs (AMD EPYC), summing to 59 s.", "Together these used 5.1 vCPU-minutes."]}}